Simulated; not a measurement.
{"formula": "Ag4MnSb2S6", "space_group": "P2_1/c", "property": "magnetic ordering temperature, exchange couplings and magnons", "method": {"name": "r²SCAN fit to collinear orders' energies, with a classical Monte Carlo", "program": "The DFT code and UppASD 6.0.2", "known_error": "On insulators in our tests, it came within a quarter of the measured ordering temperature for 8 of 17, and was mostly too high."}, "notes": ["These values belong to the calculated collinear order, which may well not be the real one, and another order would have others.", "The couplings are from the energies of collinear orders, with the relaxed crystal held. 13 runs were made, in cells of up to 52 atoms. The k-meshes have 12 to 24 points.", "The Curie–Weiss temperature is much rougher than an ordering temperature, and can have the wrong sign where couplings compete.", "A coupling's neighbours are the number of such pairs that an atom of its first site has, on average.", "With the same couplings, quantum spins S would have mean-field and Curie–Weiss temperatures (S + 1)/S times as large as these classical ones.", "For Cr, Mn, Fe and Ni, r²SCAN's couplings are about 1.2 to 2.2 times too strong (judging by Alaei et al., arXiv:2504.15764). Classical spins order too low, which partly hides that in the temperature.", "The values leave out spin–orbit coupling.", "The remaining notes are on the crystal's structure and ground state.", "r²SCAN can choose the wrong magnetic order, or give one to a crystal that really has none."], "caution": "Some of these results are doubtful; see the notes after them.", "values": {"neel_temperature_K": null, "mean_field_temperature_K": null, "curie_weiss_temperature_K": -33, "model_keeps_the_order": null, "magnon_bandwidth_meV": null, "mean_spins_with_what_they_induce_μB": {"Mn": 5.0}, "chief_couplings": [{"pair": "Mn–Mn", "distance_Å": 6.67, "neighbours": 2, "spins": "parallel", "J_meV": -0.87}, {"pair": "Mn–Mn", "distance_Å": 7.34, "neighbours": 4, "spins": "opposed", "J_meV": -0.98}, {"pair": "Mn–Mn", "distance_Å": 7.5, "neighbours": 4, "spins": "opposed", "J_meV": -0.57}, {"pair": "Mn–Mn", "distance_Å": 8.03, "neighbours": 2, "spins": "parallel", "J_meV": -0.35}]}, "structure": {"cell": {"a": 6.667, "b": 8.03, "c": 12.294, "beta": 120.91}, "sites": [["Ag", "4e", 0.2491, 0.2009, 0.3198], ["Ag", "4e", 0.2595, 0.5336, 0.022], ["Mn", "2a", 0, 0, 0], ["Sb", "4e", 0.3436, 0.6548, 0.3116], ["S", "4e", 0.101, 0.592, 0.7236], ["S", "4e", 0.2591, 0.2374, 0.6039], ["S", "4e", 0.3463, 0.6747, 0.514]], "relaxed_in": "r²SCAN", "starting_structure": "a measured one from the Crystallography Open Database"}, "ground_state": {"method": "r²SCAN", "program": "dft", "energy_above_hull_meV_per_atom": 17, "magnetic_order": "antiferromagnetic"}, "notes_on_the_results": {"notes": ["They are fitted to E = −Σ J e·e over pairs of unit vectors, so a positive J favours parallel spins. There are 4 couplings, out to 8.0 Å, which take in those of longer bonds. The fit misses the energies by 0.22 meV per spin, where those energies span 6.3 meV per spin. So large a misfit could hide weak couplings that matter, so the results are rough.", "All of one atom's couplings add up to: Mn +3.75 meV. In such a sum each counts as positive where it favours this order. In the model, parallel spins lie 6.2 meV per spin above this order, with the structure held.", "Cooled in UppASD, the model ends in a spiral or canted state, 0.05 meV per spin below this order. That gain is 2.8% of the cooled state's energy. In that state the Mn–Mn pairs at 6.67 Å that are parallel in this order have a mean cosine of +0.31, and the Mn–Mn pairs at 7.50 Å that are opposed in this order have a mean cosine of −0.69. The gain is under twice what the fit misses its own energies by, so it doesn't show which state is really lower.", "In a classical Monte Carlo (UppASD) the cooled state orders at 7.7 K, against 15 K in mean field. Since that state isn't the collinear order that was calculated, neither of its temperatures is given as a value.", "The remaining notes are on the crystal's structure and ground state.", "Without a U, the gap in r²SCAN of a compound with moments on an open d shell can be several times too narrow."]}, "run_times": {"this_property": ["r²SCAN single point, 13 runs (spin-polarised): from 15 s (26 atoms, 24 k-points) to 43 s (52 atoms, 12 k-points) on 16 vCPUs (AMD EPYC), summing to 6.1 min.", "UppASD, classical Heisenberg Monte Carlo temperature scan with the model's ground state (2 spins and 12 couplings per cell, supercells of some thousands of spins): 54 s on 16 vCPUs (AMD EPYC).", "Together these used 1.9 vCPU-hours."]}}